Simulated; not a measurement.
{"formula": "Sm2MnTiO6", "space_group": "P2_1/c", "property": "relaxed structure and formation energy", "method": {"name": "r²SCAN+U (U = 1.7 eV on Mn and 1.4 eV on Ti)", "program": "our DFT code", "known_error": "On oxides and halides with a U in our tests, it missed measured formation enthalpies by 0.03 eV per atom and volumes by 1% on average. Its competing phases and elements may have used any of our builds. Put on one zero, their energies agreed within 0.13 meV per atom in nine of ten, but about one magnetic run in fifty ended in another state."}, "notes": ["A learned potential took the relaxation's first steps, and DFT finished it. No distortion of lower symmetry was looked for, except any that an order of spins or orbitals brings, so the crystal may be unstable against one.", "The hull is built from a list of measured and predicted phases of these elements, in the same method. Most of those were relaxed by a learned potential and then loosely by DFT, which in a few left the potential's cell as it was.", "The energies of the metals with a U, and of O₂, F₂ and Cl₂, each have a shift that is fitted to measured formation enthalpies.", "A label such as O1 counts that element's sites, in the structure's order.", "The formation energy is relative to rhombohedral Sm, Mn's fitted energy, Ti's fitted energy and O₂'s fitted energy.", "Our list of phases has no other structure of this formula, so none was compared.", "Sm is calculated as trivalent, with its 4f electrons held in the core, so their moment and levels are left out. Its PAW file is pslibrary's, regenerated with an added f projector that was set by agreement with VASP.", "Holding 4f in the core leaves false steps in formation energy from one lanthanide to the next. In our tests against measurement, and relative to La₂O₃, the sesquioxides in plain r²SCAN are bound too weakly by 0.4 eV for each Pr, 0.25 for Nd and 0.1 for Sm, and too strongly by up to 0.1 for Tb to Er and 0.2 for Tm. Gd's and Lu's, with 4f in the valence, are 0.15 and 0.2 too weak on that scale. The steps are smaller in alloys. The energy above the hull mostly cancels these steps. A frozen 4f shell overstates the lanthanides' contraction. In our r²SCAN tests against measured cells, insulators' volumes were typically 2% too large with Pr or Nd and 1 to 2% too small with Dy to Tm, against 0.5% too large with Y, La or Lu. Sm's empty 4f level may really lie below the conduction band, and narrow the gap.", "Its gap is called direct or indirect in the zone of the magnetic cell, which is twice as large as the crystal's primitive cell and folds its bands.", "In our tests on oxides of divalent Mn or Ni, the gap in r²SCAN with a U was mostly too narrow, by up to 1.8 eV.", "r²SCAN+U can choose the wrong magnetic order, or give one to a crystal that really has none."], "values": {"formation_energy_eV_per_atom": -3.386, "energy_above_hull_meV_per_atom": 0, "band_gap_eV": 2.14, "gap_is_direct": false, "least_direct_gap_eV": 2.18, "density_g_per_cm3": 6.82, "volume_Å3_per_atom": 12.17, "magnetic_order_without_4f_moments": "antiferromagnetic", "kind_of_order_is_decided_in_this_method": true, "net_moment_without_4f_moments_μB_per_formula_unit": 0.0, "dimensions_of_bonding": 3, "is_polar": false, "nearest_neighbours_Å": {"Ti–O": 1.96, "Mn–O": 2.15, "Sm–O": 2.29}, "neighbours": {"Sm": "8 O at 2.29 to 2.81 Å [1 more O at 3.28 Å]", "Mn": "6 O (2 at 2.15, 2 at 2.16 and 2 at 2.17 Å) [MnO₆ octahedron, angles 87 to 93°]", "Ti": "6 O (2 at 1.96, 2 at 1.97 and 2 at 1.99 Å) [TiO₆ octahedron]", "O1": "1 Ti at 1.96 Å, 1 Mn at 2.17 Å and 3 Sm (1 at 2.33, 1 at 2.59 and 1 at 2.73 Å)", "O2": "1 Ti at 1.99 Å, 1 Mn at 2.16 Å and 3 Sm (1 at 2.34, 1 at 2.55 and 1 at 2.81 Å)", "O3": "1 Ti at 1.97 Å, 1 Mn at 2.15 Å and 2 Sm at 2.29 and 2.37 Å"}, "shortest_distances_of_other_pairs_Å": {"Sm–Mn": 3.16, "Sm–Ti": 3.18, "Sm–Sm": 3.82, "Mn–Ti": 3.91}, "lowest_mixture_of_other_formulas": [{"formula": "Sm2TiO5", "space_group": "Pnma", "share_of_atoms": 0.8, "formation_energy_eV_per_atom": -3.728, "structure_is_from": "the Materials Project"}, {"formula": "MnO", "space_group": "Fm-3m", "share_of_atoms": 0.2, "formation_energy_eV_per_atom": -1.97, "structure_is_from": "the Materials Project"}], "energy_above_that_mixture_meV_per_atom": -10}, "measured": ["Measured at an unlisted temperature: a = 5.446 Å, b = 5.710 Å, c = 9.500 Å and β = 124.76° (Kamegashira et al., Journal of Alloys and Compounds 311, 74, 2000; COD 1521363). The relaxed volume is 0.2% larger. In the measured cell, the relaxed fractional coordinates put every atom within 0.06 Å of its measured place.", "Measured: volume 12.14 Å³/atom (diffraction)."], "structure": {"cell": {"a": 5.429, "b": 5.737, "c": 9.486, "beta": 124.56}, "sites": [["Sm", "4e", 0.2307, 0.0645, 0.7482], ["Mn", "2a", 0, 0, 0], ["Ti", "2d", 0.5, 0, 0.5], ["O", "4e", 0.1539, 0.1846, 0.447], ["O", "4e", 0.2577, 0.7108, 0.4389], ["O", "4e", 0.3722, 0.0416, 0.2617]], "relaxed_in": "r²SCAN+U (U = 1.7 eV on Mn and 1.4 eV on Ti)", "before_relaxation": {"source": "a measured one from the Crystallography Open Database", "space_group": "P2_1/c", "cell": {"a": 5.446, "b": 5.71, "c": 9.5, "beta": 124.76}, "sites": [["Sm", "4e", 0.2335, 0.061, 0.7487], ["Mn", "2a", 0, 0, 0], ["Ti", "2d", 0.5, 0, 0.5], ["O", "4e", 0.1588, 0.1862, 0.4522], ["O", "4e", 0.2559, 0.7044, 0.4346], ["O", "4e", 0.3697, 0.04, 0.2634]]}}, "notes_on_the_results": {"notes": ["Through its 8 O, Sm shares faces with 1 Mn and 1 Ti, edges with 4 Sm, 2 Mn and 2 Ti, and corners with 6 Sm, 1 Mn and 1 Ti. Through its 6 O, Mn shares faces with 2 Sm, edges with 4 Sm, and corners with 2 Sm and 6 Ti. Through its 6 O, Ti shares faces with 2 Sm, edges with 4 Sm, and corners with 2 Sm and 6 Mn.", "The relaxed crystal is itself among the listed phases, one from the Materials Project, and the Materials Project or the COD lists a sample in its space group.", "Occupations of the d shells' natural orbitals, out of 1 for each spin, with U = 1.7 eV on Mn and 1.4 eV on Ti: Mn, majority 0.99 × 3, 0.98 × 2 and minority 0.10 × 2, 0.04, 0.03 × 2; Ti, 0.31, 0.30, 0.18, 0.17, 0.16 in both spins."]}, "run_times": {"relaxation_and_ground_state": ["The learned potential PET-OMat, first guess at the structure, which DFT may not use (20 atoms): 8 s on 4 vCPUs (Intel Xeon).", "Our DFT code, r²SCAN+U single point, 6 runs (20 atoms, spin-polarised): from 19 s (36 k-points) to 44 s (168 k-points) on 4 vCPUs, summing to 2.5 min.", "Our DFT code, r²SCAN+U single point, 10 runs (spin-polarised): from 10 s (20 atoms, 36 k-points, light settings) to 60 s (40 atoms, 96 k-points) on 16 vCPUs (AMD EPYC), summing to 4.3 min.", "Our DFT code, r²SCAN+U relaxation (20 atoms, 36 k-points, spin-polarised, 5 steps): 20 s on 4 vCPUs (AMD EPYC 9R45).", "Our DFT code, r²SCAN+U single point with band energies, 3 runs (40 atoms, 96 k-points, spin-polarised): from 84 s (bands at 20 k-points) to 2.4 min (bands at 54 k-points) on 16 vCPUs (AMD EPYC), summing to 6.3 min.", "Together these used 3.0 vCPU-hours."]}}